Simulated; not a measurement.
{"formula": "SnIrS3", "space_group": "P2_1/m", "property": "plasma frequency and Fermi velocity", "method": {"name": "r²SCAN+rVV10", "program": "The DFT code and BoltzTraP2 26.3.1", "known_error": "In our tests on 28 metals, its plasma frequencies missed the measured ones by 13% in the median and were mostly too high, most of all in the magnets Fe and FeSn, at 1.7 and 2.6 times the measured."}, "notes": ["BoltzTraP2 interpolated the bands from 757 irreducible k-points. The sums over the Fermi surface are at 300 K, without spin–orbit coupling. The plasma frequency is Drude's, unscreened. All electrons are taken to have one mean free path λ, which isn't calculated. Correlations that make electrons heavier are left out."], "structure": {"cell": {"a": 6.396, "b": 3.649, "c": 8.635, "beta": 91.84}, "sites": [["Sn", "2e", 0.0813, 0.25, 0.2036], ["Ir", "2e", 0.4193, 0.25, 0.8257], ["S", "2e", 0.1149, 0.25, 0.6598], ["S", "2e", 0.4474, 0.25, 0.3202], ["S", "2e", 0.6986, 0.25, 0.0176]], "relaxed_in": "r²SCAN+rVV10", "starting_structure": "a calculated one from the Alexandria database"}, "values": {"plasma_frequency_eV": 1.56, "rms_fermi_velocity_1e5_m_per_s": 2.52, "resistivity_times_mean_free_path_1e-16_ohm_m2": 54.4, "lowest_plasma_frequency_eV": 1.19, "highest_plasma_frequency_eV": 1.93, "resistivity_times_mean_free_path_along_best_axis_1e-16_ohm_m2": 36.0, "resistivity_times_mean_free_path_along_worst_axis_1e-16_ohm_m2": 86.4}, "ground_state": {"method": "r²SCAN+rVV10", "program": "dft", "energy_above_hull_meV_per_atom": 120, "magnetic_order": "none"}, "notes_on_the_results": {"notes": ["The plasma frequency is 1.93 eV along b, 1.46 along [101] and 1.19 at 16° from [10−1], with a root mean square of 1.56. On their own k-mesh, these sums have 0.29 states per eV and atom at the Fermi level.", "The resistivity times λ is 36.0 × 10⁻¹⁶ Ω m² along b, 63.2 at 11° from [101] and 86.4 at 6° from [10−1], with a harmonic mean of 54.4."]}, "run_times": {"this_property": ["r²SCAN+rVV10 single point with band energies, 5 runs (10 atoms, 216 k-points): from 10 s (bands at 105 k-points) to 17 s (bands at 757 k-points) on 16 vCPUs (AMD EPYC), summing to 67 s.", "BoltzTraP2, band interpolation and Boltzmann transport, 3 runs (10 atoms, 2 bands): from 2 s (105 irreducible k-points) to 4 s (757 irreducible k-points) on 4 vCPUs (AMD EPYC), summing to 9 s.", "Together these used 18 vCPU-minutes."]}}